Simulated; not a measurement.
{"formula": "K6Po2O", "space_group": "P-3m1", "property": "electric field gradients and quadrupole couplings", "method": {"name": "r²SCAN+rVV10", "program": "dft", "known_error": "In our tests on 74 crystals, 83 quadrupole couplings of various elements lay typically 10% from the measured ones, and within 25% four times in five, though small ones can be far off."}, "notes": ["The gradients are for atoms at rest. Vzz is the tensor's principal value of largest size. A coupling is the size of eQVzz/h, for the isotope's tabulated quadrupole moment Q (Stone, IAEA, INDC(NDS)-0833, 2021).", "Spin–orbit coupling is left out, which can move the gradients at and beside Po. In our tests it moved some heavy elements' by next to nothing, and Bi's in Bi₂Se₃ by over half.", "We haven't compared a gradient at Po with measurement, so the known error doesn't cover it.", "The remaining notes are on the crystal's structure and ground state.", "Nearly all the compounds of Po from which the hull is built are copies of like elements' compounds, so a missing competing phase is likelier than usual.", "Without spin–orbit coupling, the gap in r²SCAN+rVV10 of a compound of Pb, Bi or Po can be far wider than the real one, as it is in PbTe and Bi₂Te₃.", "With spin–orbit coupling a gap in r²SCAN+rVV10 is usually too narrow, so it needn't be nearer the real one than the gap without."], "structure": {"cell": {"a": 7.6, "c": 6.025}, "sites": [["K", "6i", 0.1686, 0.8314, 0.2208], ["Po", "2d", "1/3", "2/3", 0.729], ["O", "1a", 0, 0, 0]], "relaxed_in": "r²SCAN+rVV10", "starting_structure": "a guess, made by putting other elements into another crystal's structure, with its cell estimated from like compounds, by learned potentials and a fit to DFT's volumes"}, "values": {"sites": {"K": {"Vzz_1e21_V_per_m2": -3.65, "asymmetry": 0.47, "Vzz_axis": "towards a neighbouring O", "isotope": "39K", "quadrupole_coupling_size_MHz": 5.32, "highest_NQR_line_MHz": 2.76}, "Po": {"Vzz_1e21_V_per_m2": -2.45, "asymmetry": 0.0}, "O": {"Vzz_1e21_V_per_m2": 3.03, "asymmetry": 0.0, "isotope": "17O", "quadrupole_coupling_size_MHz": 1.87, "highest_NQR_line_MHz": 0.562}}}, "ground_state": {"method": "r²SCAN+rVV10", "program": "dft", "energy_above_hull_meV_per_atom": 0, "magnetic_order": "none"}, "run_times": {"this_property": ["r²SCAN+rVV10 single point with electric field gradients (9 atoms, 150 k-points): 15 s on 4 vCPUs (Intel Xeon)."]}}